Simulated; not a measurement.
{"formula": "MgCu4Sn", "space_group": "F-43m", "property": "Seebeck coefficient against doping and temperature", "of": {"carriers": "holes"}, "method": {"name": "Boltzmann equation at a constant relaxation time, on r²SCAN's bands with spin–orbit coupling", "program": "Our DFT code and BoltzTraP2 26.3.1", "known_error": "In our tests on six undoped semimetals at 300 K, it had the wrong sign in four, and missed the measured coefficients by 9 to 177 μV/K. In later tests with our DFT code on ScAs and WSi₂, whose bands overlap by over 1 eV, it had the right signs, and missed their small coefficients by up to 7 μV/K. Our only test on a doped crystal whose bands overlap by over 0.1 eV in r²SCAN was Cu₃SbSe₄, which is really a semiconductor, and there it missed measured coefficients by up to 340 μV/K."}, "notes": ["Each mass is that of one parabolic band with as many holes and the same conductivity or Seebeck coefficient. Those are of the holes alone, and count the undoped crystal's own among them.", "While one sign of carrier conducts, the coefficient depends on how the relaxation time changes with energy, and not on its length. The second set of values has scattering in proportion to the density of states, which in doped crystals missed measurements by more, nearly always falling short, and sometimes had the wrong sign. Among undoped semimetals it had the measured sign in CoSi, NbP, NbAs, TaAs and ScAs, but on r²SCAN's bands not in Fe₂VAl.", "Doping only moves the Fermi level in the static crystal's bands, which is crude at 10²¹ per cm³. Phonon drag and polarons are left out, and whether the crystal can be so doped or so heated isn't calculated."], "caution": "Some of these results are doubtful; see the notes after them.", "structure": {"cell": {"a": 6.989}, "sites": [["Mg", "4a", 0, 0, 0], ["Cu", "16e", 0.6255, 0.6255, 0.6255], ["Sn", "4c", 0.25, 0.25, 0.25]], "relaxed_in": "r²SCAN", "starting_structure": "a calculated one from the Materials Project"}, "values": {"net_doping_per_cm3": [1e+18, 1e+19, 1e+20, 1e+21], "seebeck_coefficient_microvolt_per_K": {"300 K": [6, 6, 6, 8], "600 K": [11, 11, 12, 16], "900 K": [17, 17, 18, 23]}, "seebeck_coefficient_with_scattering_by_density_of_states_microvolt_per_K": {"300 K": [-6, -6, -6, -9], "600 K": [-13, -13, -13, -15], "900 K": [-21, -21, -21, -22]}, "conductivity_over_relaxation_time_1e18_per_ohm_m_s": {"300 K": [370, 370, 370, 400], "600 K": [370, 370, 370, 400], "900 K": [380, 380, 380, 410]}, "undoped_seebeck_coefficient_microvolt_per_K": {"300 K": 6, "600 K": 11, "900 K": 17}, "undoped_seebeck_coefficient_with_scattering_by_density_of_states_microvolt_per_K": {"300 K": -6, "600 K": -13, "900 K": -21}, "undoped_conductivity_over_relaxation_time_1e18_per_ohm_m_s": {"300 K": 370, "600 K": 370, "900 K": 380}, "undoped_carriers_of_each_sign_per_cm3": {"300 K": 1.6e+21, "600 K": 1.6e+21, "900 K": 1.7e+21}, "fermi_level_below_the_valence_band_top_eV": {"300 K": [0.57, 0.57, 0.58, 0.66], "600 K": [0.56, 0.57, 0.57, 0.65], "900 K": [0.55, 0.56, 0.56, 0.64]}, "conductivity_mass_in_electron_masses": {"300 K": [0.24, 0.24, 0.24, 0.26], "600 K": [0.24, 0.24, 0.24, 0.26], "900 K": [0.25, 0.25, 0.25, 0.27]}, "seebeck_mass_in_electron_masses": {"300 K": [1.1, 1.1, 1.1, 1.2], "600 K": [1.1, 1.1, 1.1, 1.3], "900 K": [1.2, 1.2, 1.2, 1.3]}, "highest_power_factor_over_relaxation_time_1e10_W_per_m_K2_s": {"300 K": 2.3, "600 K": 9.9, "900 K": 22}, "doping_at_that_power_factor_per_cm3": {"300 K": 1e+21, "600 K": 1e+21, "900 K": 1e+21}, "seebeck_coefficient_at_that_power_factor_microvolt_per_K": {"300 K": 8, "600 K": 16, "900 K": 23}, "overlap_of_these_bands_eV": 1.38}, "ground_state": {"method": "r²SCAN", "program": "our DFT code", "energy_above_hull_meV_per_atom": 0, "magnetic_order": "none"}, "repeats": [{"of": "Boltzmann transport at a constant relaxation time", "report": ["It rests on VASP's bands in r²SCAN, with spin–orbit coupling. Only the bands were repeated. Any amount by which they were moved apart is set by the first code's gaps, and is unchecked. The interpolation, the sums and what is assumed of the scattering are the same for both codes.", "The bands then have an overlap of 1.39 eV.", "At the same dopings, the Seebeck coefficients in μV/K are 6, 6, 6 and 8 at 300 K; 11, 11, 12 and 16 at 600 K; 17, 17, 18 and 23 at 900 K.", "Undoped, the coefficient is 6 at 300 K; 11 at 600 K; 17 at 900 K.", "The doped conductivities over the relaxation time, in 10¹⁸/(Ω m s), are 370, 370, 370 and 400 at 300 K; 370, 380, 380 and 410 at 600 K; 380, 380, 380 and 410 at 900 K."], "run_times": {"this_calculation": ["BoltzTraP2, band interpolation and Boltzmann transport (6 atoms, 20 bands, 624 irreducible k-points): 33 s on 4 vCPUs (AMD EPYC).", "BoltzTraP2, band interpolation and search for valleys (6 atoms, 20 bands, 624 irreducible k-points): 22 s on 4 vCPUs (AMD EPYC)."]}}], "notes_on_the_results": {"notes": ["The undoped crystal's own electrons and holes change the coefficient by 10 μV/K or more up to 10²¹ per cm³ at 300 K, up to 10²¹ at 600 K and up to 10²¹ at 900 K, and the second set's often at heavier doping and lower temperature too. Those values hang on the overlap, and on giving electrons and holes the same relaxation time. r²SCAN can close a real gap. HSE06 gives these bands no gap.", "The bands have an overlap of 1.38 eV, against an overlap of 1.39 eV without spin–orbit coupling. A narrow gap or an overlap can change much with the method, and these results with it.", "Within 0.3 eV of their top, the valence bands have maxima at W (6 valleys). Valleys with a barrier of under 15 meV between them count as one.", "BoltzTraP2 interpolated the bands from 619 k-points that symmetry leaves distinct, and misses further points in and around the overlap by about 8 meV.", "If the real crystal has a gap, even HSE06 may leave it too narrow or closed, since the structure was relaxed without one, which can move the bonds that set it.", "The undoped values hang on the overlap, and the coefficient above all on the assumption that electrons and holes have the same relaxation time. At 300, 600 and 900 K the two sets disagree even in its sign, so the bands alone don't settle it.", "The highest power factor is sought among the dopings of 10¹⁷ to 10²¹ per cm³ that give the coefficient the carriers' own sign, and leave the Fermi level within 0.5 eV of the overlap. At 300, 600 and 900 K it is still rising at one of those limits. At 300, 600 and 900 K its coefficient is under 100 μV/K in size, so the carriers' own conduction of heat would leave a poor thermoelectric."]}, "run_times": {"this_property": ["Our DFT code, r²SCAN+SOC single point with band energies (6 atoms, 9×9×9 k-mesh, bands at 22 k-points): 30 s on 4 vCPUs (AMD EPYC).", "Our DFT code, r²SCAN+SOC single point with band energies, 3 runs (6 atoms, 9×9×9 k-mesh): from 21 s (bands at 137 k-points) to 31 s (bands at 249 k-points) on 16 vCPUs (AMD EPYC), summing to 79 s.", "BoltzTraP2, band interpolation and Boltzmann transport (6 atoms, 20 bands, 619 irreducible k-points): 32 s on 4 vCPUs (Intel Xeon).", "BoltzTraP2, band interpolation and search for valleys (6 atoms, 20 bands, 619 irreducible k-points): 23 s on 4 vCPUs (Intel Xeon).", "Together these used 27 vCPU-minutes."]}}